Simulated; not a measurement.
{"formula": "Mo2Fe3B2", "space_group": "Cmmm", "property": "orbital make-up of the electronic states", "method": {"name": "r²SCAN, with Löwdin's projections of the states", "program": "our DFT code", "known_error": "In our tests on 61 crystals, our DFT code and VASP agreed within 0.05 eV on a centre and 1 point on a share nine times in ten, but another choice of orbitals often changes a share by 10 to 60% of itself, and typically moves a centre by 0.1 eV, or by 0.3 for an early metal's d and 0.7 for a metal's p."}, "notes": ["Our DFT code projects the states on free atoms' orbitals, made orthogonal by Löwdin's method, and our own script averages over energy, so counts and shares are approximate.", "A shell's centre is the mean energy of the middle 80% of its filled states, over all its element's atoms, and its marks are the means around their 10% and 90% points. Its count includes its share of the bonds, so a formally empty shell has one too.", "Energies are from the Fermi level, and states are counted down to −12 eV, or −17 for Mo 4d and B 2p. A shell may have gaps between its marks, so its centre is a mean and needn't be a level. Weight in a distant band can pull a mark far out, and the centre too.", "Densities of states are of both spins, and are converged to about 5%, except beside narrow peaks and in dips. Those at the Fermi level are averaged over about 0.1 eV, so beside a steep edge they take in its tail.", "The rest of the states lies in shells that aren't named, such as most elements' outer s, or in no orbital, as between the atoms. Most metals' empty p shells aren't projected on, so their neighbours' counts and shares take in part of that weight.", "The remaining notes are on the crystal's structure and ground state.", "r²SCAN puts the magnetic metals Cr, Fe and Co too low in energy beside many of their compounds, so one that has been made can seem unstable, most of all where that element is among its competing phases.", "r²SCAN can give a metal moments that are too large, or that the real one lacks, and can choose the wrong order."], "caution": "The crystal's structure or ground state is in some doubt; see the notes after the results.", "structure": {"cell": {"a": 3.018, "b": 16.695, "c": 3.08}, "sites": [["Mo", "4i", 0, 0.1755, 0], ["Fe", "2a", 0, 0, 0], ["Fe", "4j", 0, 0.4204, 0.5], ["B", "4j", 0, 0.2801, 0.5]], "relaxed_in": "r²SCAN", "starting_structure": "a calculated one from the Alexandria database"}, "values": {"filled_shells": {"Mo 4d": {"electrons_per_atom": 5.3, "centre_eV": -3.48, "lower_mark_eV": -7.3, "upper_mark_eV": -0.7}, "Fe 3d": {"electrons_per_atom": 6.7, "centre_eV": -2.69, "lower_mark_eV": -4.6, "upper_mark_eV": -0.9}, "B 2p": {"electrons_per_atom": 2.5, "centre_eV": -5.37, "lower_mark_eV": -9.5, "upper_mark_eV": -2.2}}, "states_at_the_fermi_level_per_eV_per_atom": 0.43, "mean_states_per_eV_per_atom_in_ranges_from_the_fermi_level": {"−1.5 to 0 eV": 0.65, "−0.3 to 0 eV": 0.47, "0 to 0.3 eV": 0.46, "0 to 1.5 eV": 0.56}, "shares_at_the_fermi_level_percent": {"Fe 3d": 46, "Mo 4d": 42, "B 2p": 4, "the rest": 8}, "states_at_the_fermi_level_per_eV_per_atom_of_its_element": {"Mo 4d": 0.64, "Fe 3d": 0.46, "B 2p": 0.065}}, "ground_state": {"method": "r²SCAN", "program": "our DFT code", "energy_above_hull_meV_per_atom": 58, "magnetic_order": "ferromagnetic", "kind_of_order_is_decided_in_this_method": false}, "notes_on_the_results": {"notes": ["Within 1.5 eV of the Fermi level the density of states, per eV and atom and averaged over about 0.1 eV, is highest (1.01) at the lower end of that range. Within 1.5 eV of the Fermi level it is lowest (0.43) at the Fermi level.", "The remaining notes are on the crystal's structure and ground state.", "The magnetic order is undecided, since the lowest states are too close to rank with confidence."]}, "run_times": {"this_property": ["Our DFT code, r²SCAN single point with density of states (7 atoms, 12×12×12 k-mesh, 10,164-point k-mesh for the density of states, spin-polarised): 72 s on 16 vCPUs (AMD EPYC)."]}}